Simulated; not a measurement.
{"formula": "Na3NbO4", "space_group": "C2/m", "property": "lattice thermal conductivity", "of": {"temperature_K": 600}, "method": {"name": "the phonons' Boltzmann equation with three-phonon, four-phonon and isotope scattering, and wave-like tunnelling between branches, on forces from r²SCAN", "program": "The DFT code, phono3py 4.13 and FourPhonon 1.3, with our own scripts for the force constants", "known_error": "In our tests near 300 K, some in PBEsol, crystals that were too anharmonic for this method or had imaginary modes came out at 0.3 to 4 times the measured value."}, "notes": ["An element's sites are numbered in the order in which the structure lists them.", "Wavevectors q are in the reciprocal axes of the conventional cell. After ≡ comes the shortest equivalent one.", "The remaining notes are on the crystal's structure and ground state.", "In a wide-gap oxide of Ti, V, Nb, Ta, Mo or W, the gap in r²SCAN is typically 0 to 15% below the measured edge of absorption, by our tests."], "caution": "Some of these results are doubtful; see the notes after them.", "structure": {"cell": {"a": 11.077, "b": 12.959, "c": 5.717, "beta": 109.3}, "sites": [["Na", "2a", 0, 0, 0], ["Na", "2b", 0, 0.5, 0], ["Na", "4f", 0.25, 0.25, 0.5], ["Na", "4g", 0, 0.2408, 0], ["Na", "4h", 0, 0.124, 0.5], ["Na", "8j", 0.2456, 0.3734, 0.0203], ["Nb", "4h", 0, 0.3662, 0.5], ["Nb", "4i", 0.2388, 0, 0.47], ["O", "4i", 0.1546, 0, 0.7074], ["O", "4i", 0.3872, 0, 0.3016], ["O", "8j", 0.1042, 0.271, 0.7258], ["O", "8j", 0.1202, 0.3881, 0.3092], ["O", "8j", 0.1455, 0.1082, 0.2682]], "relaxed_in": "r²SCAN", "starting_structure": "a measured one from the Crystallography Open Database"}, "values": {"conductivity_W_per_m_K": null}, "ground_state": {"method": "r²SCAN", "program": "dft", "energy_above_hull_meV_per_atom": 0, "magnetic_order": "none"}, "notes_on_the_results": {"notes": ["The conductivity isn't settled, since at 600 K the calculated widths of its phonons are on average 8.4% of their frequencies, and we trust this perturbation theory only up to 8%. Without four-phonon scattering, whose calculated rates are unsure once they are so high, the mean width would be 5.4%. The fitted force constants give no imaginary phonon.", "The solution itself came to 1.38 W/(m K), as a mean over directions. That and the figures below may be far off, and count as no values. In our tests, crystals that were too anharmonic mostly came out at 0.4 to 0.9 times their measured conductivities, but CuI at 4 times. The force constants were fitted to the forces in 70 randomly displaced supercells, with Born charges found by perturbation theory with r²SCAN.", "By direction, the solution came to 1.49 W/(m K) along a, 1.24 along b and 1.45 along c, and its principal values are 1.24, 1.39 and 1.51. The lowest lies along b.", "The heat capacity is 3.22 MJ/(m³ K). In displacements as large as classical thermal motion's, the cubic forces are 25% of the harmonic ones. The strongest bonds set that figure, which says little of a loosely held atom. Over all the modes, most of which carry little heat, the phonons' widths are on average 8.4% of their frequencies, and would be 5.4% without four-phonon scattering. Four-phonon collisions make 24% of the scattering of those that carry the heat.", "Half of the heat is carried by phonons below 61 cm⁻¹, and nine tenths below 315, in a spectrum that reaches 779. Half is carried by free paths of over 6.6 nm, in modes that hold 0.37% of the heat capacity. Half is carried by phonons that are faster than 3.3 km/s, and half by those that live longer than 1.8 ps. These medians follow whichever modes still carry the heat, so more scattering can raise them.", "By frequency, in steps of 100 cm⁻¹ from zero, the shares of the heat are 72, 11, 7, 3, 2 and 2%, with 4% above 600. By branch, counted from the lowest at each wavevector, the first 6 carry 9, 32, 20, 10, 2 and 1%, and the other 90 together 26%.", "These are the 8 modes with the largest shares of the heat on this mesh of 210 wavevectors, each with its number of equivalent wavevectors, its frequency, speed and lifetime, and their joint share: branch 3 at q = (0, 0, 1/7), ×2, 55 cm⁻¹, 6.0 km/s, 5.3 ps, 5.8%; branch 1 at q = (1/5, 0, −1/7), ×2, 34 cm⁻¹, 3.7 km/s, 9.9 ps, 4.0%; branch 3 at q = (1/5, 0, 0), ×2, 42 cm⁻¹, 6.3 km/s, 4.6 ps, 3.9%; branch 2 at q = (1/5, 1/3, 0), ×4, 41 cm⁻¹, 3.7 km/s, 5.5 ps, 3.8%; branch 4 at q = (0, 1/3, 0), ×2, 52 cm⁻¹, 5.8 km/s, 3.2 ps, 3.6%; branch 2 at q = (1/5, 0, −1/7), ×2, 36 cm⁻¹, 3.9 km/s, 7.4 ps, 3.3%; branch 2 at q = (0, 1/3, 0), ×2, 33 cm⁻¹, 3.7 km/s, 7.3 ps, 3.3%; branch 2 at q = (0, 1/3, 1/7), ×4, 50 cm⁻¹, 3.7 km/s, 3.5 ps, 2.4%. The modes nearest Γ also stand for the longer waves that the mesh misses, so their shares, and those of the lowest frequencies, depend on the mesh. The four-phonon rates are sampled at random, so the lifetime and share of a mode that is scattered mostly that way can be far off.", "It would be 19% higher without four-phonon scattering, the same with one isotope of each element, and the same by relaxation times, which treat every collision as resisting the flow. Tunnelling between modes gives 53% of it, or 0.73 W/(m K), which is left out of the shares of the heat above. Our own correction for the longest sound waves, which phono3py's mesh samples poorly, gives 9% of the conductivity. In grains of 100 nm, whose walls scatter every phonon, it is 1.30 W/(m K), or 94% as much. That includes 0.73 W/(m K) of tunnelling, which was calculated again with the walls' scattering added to the modes' widths. Of the heat in those grains, tunnelling aside, half is carried below 67 cm⁻¹ and nine tenths below 355, and the lowest three branches carry 57%. With tunnelling, the conductivity within such a grain is 1.41 W/(m K) along a, 1.18 along b and 1.35 along c. Tunnelling isn't calculated again for the mean values without four-phonon scattering and with one isotope of each element, but is held at 0.73 W/(m K).", "By the fitted force constants, the lowest optical mode at Γ is 53 cm⁻¹, with 93% of its kinetic energy on Na (86% on Na1); and the lowest mode of the waves that double the cell, at the zone-boundary point q = (1, 0, 0) ≡ (0, 1, 0), is 34 cm⁻¹, with 95% of its kinetic energy on Na (83% on Na1). Under 40 cm⁻¹ the fit can be off by tens of cm⁻¹, and can hide a weak instability. A mode can be low because its atoms are heavy, so these shares needn't show which atom is held most loosely.", "At 600 K its phonons are strongly damped. Heat then also shifts their frequencies, which is left out, and can change the value by a third or more.", "A separate calculation of its harmonic spectrum, by frozen waves, found no imaginary mode at its own wavevectors."]}, "run_times": {"this_property": ["Drawing of randomly displaced supercells: 4 s on 4 vCPUs (AMD EPYC).", "r²SCAN single point, 74 runs: from 8 s (96 atoms, 4 k-points) to 31 s (160 atoms, 4 k-points) on 16 vCPUs (AMD EPYC), summing to 23 min.", "r²SCAN DFPT permittivity and Born charges with their ground state (32 atoms, 32 k-points, further k-points of its own for the field's response): 15 s on 16 vCPUs (AMD EPYC).", "phono3py and FourPhonon, phonon Boltzmann transport with three-phonon scattering and randomly sampled four-phonon processes, after a fit of force constants to given forces (32 atoms, 210 three-phonon q-points): 18 min on 16 vCPUs (AMD EPYC).", "Together these used 11 vCPU-hours."]}}